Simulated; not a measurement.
{"reaction": "GaMe2(OEt) → GaMe(OEt) + Me", "what": "Loss of Me from ethoxodimethylgallium as a radical, in the gas", "ligands": {"Me": "methyl", "OEt": "ethoxo"}, "about": "Each species is calculated as one uncharged molecule in vacuum, in its lowest form found, whatever its form in a real solid, liquid or vapour. Molecules are chosen to fill series, and some have never been made.", "series": ["Loss of Me from MMe2(OEt) as a radical, in the gas", "Loss of X from Ga(OEt)X2 as a radical, in the gas", "Loss of Me from GaMe2Z as a radical, in the gas"], "method": {"program": "The DFT code, in Gaussian basis sets, with all electrons and scalar relativity (X2C).", "structures": "Shapes, conformers and spins were searched with the learned potential OrbMol-v2. The lowest few of each spin were then relaxed in PBE0-D3(BJ), which also gave the harmonic vibrations. That used x2c-TZVPPall on C and H, and the energies' basis on other atoms.", "energies": "Single points on those structures, each with a search for lower electronic states, in x2c-TZVPPall (quadruple zeta from K on) with added diffuse functions, and with no counterpoise correction. Open shells are unrestricted, and so is a singlet where that lowers it. Each species has the spin that is lowest in ωB97M-V, which is the main method. ωB97M(2) is a double hybrid.", "CCSD(T)": "On restricted Hartree–Fock orbitals, in x2c-TZVPPall, plus MP2's change on going to x2c-QZVPPall with added diffuse functions. Hf to Hg instead have cc-pwCVTZ-PP and cc-pwCVQZ-PP, with core potentials. The valence is correlated, with any shells just under it, and the rest is frozen. It isn't extrapolated to a complete basis.", "thermal_terms": "An ideal gas at 1 bar, of rigid rotors with PBE0-D3(BJ)'s unscaled harmonic vibrations. The entropy of modes under about 100 cm⁻¹ is damped by Grimme's formula. Only one conformer counts, so entropies and free energies of floppy molecules are rough. All the methods share these terms, and the spin–orbit shift.", "charges_and_bond_orders": "Intrinsic charges and spin populations come from the DFT code's own form of intrinsic atomic orbitals, and bond orders are Wiberg–Mayer indices in similar orbitals.", "spin_orbit_coupling": "Only degenerate radicals' first-order lowering is counted, from their PBE0 orbitals, or for a free atom from the DFT code's built-in PBE atom."}, "check_against_measurements": "This reaction counts as unchecked, as the check had too few cases like it. On 36 measured main-group bond enthalpies (nearly all to H, halogens or alkyls, and none of them to Ga or In), ωB97M-V is off by a mean of 10 kJ/mol (3.1%), and passes the marks that were set beforehand.", "check_of_the_search": "Of 139 random reactions that were searched again, with 2.5 times the effort and other random starts, 0 of 263 species and 2 of 32 saddles came out over 4 kJ/mol lower. The largest fall in a barrier was 41 kJ/mol (13%). The reaction enthalpies moved by a mean of 0.1 kJ/mol (0.04%). That leaves out 1 whose repeat hadn't ended.", "products_less_reactants": {"enthalpy_at_298_K_kJ_per_mol": {"ωB97M-V": 314.7, "PBE0-D3(BJ)": 303.6, "r²SCAN-D4": 287.5, "ωB97M(2)": 317.8, "CCSD(T)": 317.1}, "agreement": "The 5 values agree on its sign. They span 30 kJ/mol, or 10% of ωB97M-V's.", "its_parts_kJ_per_mol": {"ωB97M-V electronic energy": 328.5, "spin–orbit shift": 0.0, "PBE0-D3(BJ) zero-point energy": -18.4, "heating to 298 K": 4.6}, "PBE0-D3(BJ)_entropy_at_298_K_J_per_mol_K": 162, "ωB97M-V_Gibbs_energy_at_1_bar_kJ_per_mol": {"298 K": 267, "500 K": 233, "700 K": 199}, "D3(BJ)_dispersion's_part_of_PBE0's_value_kJ_per_mol": 6.3}, "the_broken_bond_in_PBE0-D3(BJ)": {"ligand": "Me", "distances_Å": {"Ga–C": 1.953}, "bond_order": 0.87, "relaxed_force_constant_N_per_m": 233, "ligand's_intrinsic_charge_e": -0.3, "ligand's_Bader_charge_e": -0.4, "electronic_energy_to_part_the_unrelaxed_fragments_kJ_per_mol": 354, "their_relaxation_afterwards_kJ_per_mol": {"the rest": -2, "the ligand": -35}}, "ceilings_on_the_rate": {"method": "A rough ceiling, as no path was searched: the equilibrium constant, times the rate at which the two products would rejoin if every collision of hard spheres 5 Å across did so, and at most kT/h. A barrier to rejoining, a change of spin or the need to line up makes the real rate lower, perhaps by powers of ten. It's the forward rate alone, in the high-pressure limit, so a small molecule at a reactor's pressure can be far slower, and a surface far faster. The rates aren't checked against measurements, and an error of 10 kJ/mol changes one 8-fold at 300 °C. The methods share their entropies, whose error can be tenfold too, and isn't in the spread.", "200 °C": {"log10_of_the_rate_per_s": {"ωB97M-V": -16.2, "PBE0-D3(BJ)": -14.9, "r²SCAN-D4": -13.2, "ωB97M(2)": -16.5, "CCSD(T)": -16.4}, "spread_across_methods_in_powers_of_ten": 3.4, "in_ωB97M-V": {"set_by": "the products' parting", "ΔH_kJ_per_mol": 315, "log10_of_the_prefactor_of_exp(−ΔH/RT)_per_s": 18.6}}, "300 °C": {"log10_of_the_rate_per_s": {"ωB97M-V": -10.1, "PBE0-D3(BJ)": -9.1, "r²SCAN-D4": -7.6, "ωB97M(2)": -10.4, "CCSD(T)": -10.3}, "spread_across_methods_in_powers_of_ten": 2.8, "in_ωB97M-V": {"set_by": "the products' parting", "ΔH_kJ_per_mol": 314, "log10_of_the_prefactor_of_exp(−ΔH/RT)_per_s": 18.5}}, "400 °C": {"log10_of_the_rate_per_s": {"ωB97M-V": -5.9, "PBE0-D3(BJ)": -5.0, "r²SCAN-D4": -3.7, "ωB97M(2)": -6.1, "CCSD(T)": -6.0}, "spread_across_methods_in_powers_of_ten": 2.4, "in_ωB97M-V": {"set_by": "the products' parting", "ΔH_kJ_per_mol": 313, "log10_of_the_prefactor_of_exp(−ΔH/RT)_per_s": 18.5}}}, "species": [{"species": "GaMe2(OEt)", "name": "ethoxodimethylgallium", "formula": "C4H11GaO", "spin": "singlet", "starts_relaxed": {"by the learned potential": 32, "by DFT, until clearly higher": 3}, "in_PBE0-D3(BJ)": {"bonds_to_the_centre": [{"ligand": "Me", "count": 2, "distances_Å": {"Ga–C": 1.953}, "bond_order": 0.87, "relaxed_force_constant_N_per_m": 233, "ligand's_intrinsic_charge_e": -0.3}, {"ligand": "OEt", "count": 1, "distances_Å": {"Ga–O": 1.793}, "bond_order": 0.85, "relaxed_force_constant_N_per_m": 340, "ligand's_intrinsic_charge_e": -0.44}], "angles_degrees": {"C–Ga–C": [132], "C–Ga–O": [112, 116]}, "centre's_charge_e": {"intrinsic": 1.03, "Bader": 1.47}, "dipole_moment_D": 1.54, "highest_filled_level_eV": -7.44, "orbital_gap_eV": 7.03, "zero_point_energy_kJ_per_mol": 371.9, "entropy_at_298_K_J_per_mol_K": 422, "strongest_harmonic_infrared_bands_[cm⁻¹,km/mol]": [[609, 122], [774, 71], [1149, 159], [2978, 65], [3111, 51]], "atoms_Å": "Ga 0.000 0.000 0.000; C 1.038 -1.452 -0.795; H 1.930 -1.063 -1.290; H 1.342 -2.182 -0.046; H 0.442 -1.967 -1.552; C -0.812 0.210 1.754; H -0.357 1.059 2.268; H -0.696 -0.678 2.374; H -1.875 0.429 1.641; C 1.548 2.260 -2.348; C 0.220 1.531 -2.348; O -0.310 1.417 -1.054; H 1.441 3.242 -1.885; H 2.297 1.698 -1.784; H 1.921 2.394 -3.367; H 0.344 0.547 -2.824; H -0.502 2.084 -2.961"}}, {"species": "GaMe(OEt)", "name": "ethoxo(methyl)gallium", "formula": "C3H8GaO", "spin": "doublet", "⟨S²⟩_in_ωB97M-V": 0.754, "starts_relaxed": {"by the learned potential": 32, "by DFT, until clearly higher": 2}, "in_PBE0-D3(BJ)": {"bonds_to_the_centre": [{"ligand": "Me", "count": 1, "distances_Å": {"Ga–C": 1.989}, "bond_order": 0.92, "relaxed_force_constant_N_per_m": 180, "ligand's_intrinsic_charge_e": -0.24}, {"ligand": "OEt", "count": 1, "distances_Å": {"Ga–O": 1.795}, "bond_order": 0.92, "relaxed_force_constant_N_per_m": 316, "ligand's_intrinsic_charge_e": -0.42}], "angles_degrees": {"C–Ga–O": [113]}, "centre's_charge_e": {"intrinsic": 0.66, "Bader": 0.97}, "centre's_intrinsic_spin_population": 0.69, "dipole_moment_D": 0.82, "highest_filled_level_eV": -5.52, "orbital_gap_eV": 3.03, "zero_point_energy_kJ_per_mol": 275.3, "entropy_at_298_K_J_per_mol_K": 389, "strongest_harmonic_infrared_bands_[cm⁻¹,km/mol]": [[584, 72], [1101, 43], [1145, 191], [2992, 82], [3037, 48]], "atoms_Å": "Ga 0.000 0.000 0.000; C 1.880 -0.499 -0.414; H 1.924 -1.548 -0.707; H 2.505 -0.349 0.466; H 2.213 0.138 -1.233; C -1.850 3.200 -0.407; C -1.912 1.849 -1.087; O -0.649 1.235 -1.129; H -2.825 3.694 -0.435; H -1.121 3.843 -0.903; H -1.552 3.091 0.639; H -2.258 1.971 -2.120; H -2.650 1.213 -0.580"}}, {"species": "Me", "name": "methyl radical", "formula": "CH3", "smiles": "[CH3]", "spin": "doublet", "⟨S²⟩_in_ωB97M-V": 0.753}], "run_times": ["search over shapes, conformers and spins, with the learned potential OrbMol-v2, 3 runs (4 to 17 atoms): 14 to 79 s each on 4 vCPUs (AMD EPYC, Intel Xeon).", "PBE0-D3(BJ) relaxations and vibrations, in the DFT code (17 atoms): 231 s on 8 vCPUs (AMD EPYC).", "single points in four functionals, with PBE0's charges and bond orders, in the DFT code (17 atoms): 95 s on 8 vCPUs (AMD EPYC).", "PBE0-D3(BJ) relaxations and vibrations, in the DFT code, 2 runs (4 to 13 atoms): 14 to 220 s each on 4 vCPUs (AMD EPYC, Intel Xeon).", "single points in four functionals, with PBE0's charges and bond orders, in the DFT code, 2 runs (4 to 13 atoms): 15 to 93 s each on 4 vCPUs (AMD EPYC).", "CCSD(T) in a triple-zeta basis, and MP2 in a quadruple-zeta one, in the DFT code, 2 runs (13 to 17 atoms): 138 to 257 s each on 16 vCPUs (AMD EPYC).", "CCSD(T) in a triple-zeta basis, and MP2 in a quadruple-zeta one, in the DFT code (4 atoms): 4 s on 4 vCPUs (AMD EPYC).", "PBE0-D3(BJ) single points of the two unrelaxed fragments, in the DFT code (13 atoms): 9 s on 4 vCPUs (AMD EPYC)."]}